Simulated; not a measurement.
{"series": "Crystals in I4_1/amd with 2 N and 4 X in the primitive cell: Hall coefficients", "what_changes": "the element X, and at times its site or the structure's type", "about": "These values are gathered from the members' own records, and the series may have further members that aren't given here. A pair of members is compared in the methods that have both. The methods disagree on it if two put it in opposite orders, each by more than any stated margin, and it's otherwise too close to tell if one is within that margin. Signs are counted likewise. A percentage is null where the mean size is within the margin. Agreement between methods doesn't show that they're right.", "quantities": [{"quantity": "the mean weak-field Hall coefficient at 295 K, for equal mean free paths, in 1e-10 m³/C", "methods_and_checks": ["Plane-wave PAW DFT, on perfect crystals at zero pressure, some of which may really be disordered, or stable only at another pressure or temperature. The main method is r²SCAN. Every method takes the main one's 0 K lattice. The transport is semiclassical, and the scattering isn't calculated: all states are assumed to have equal paths. The mean is a third of the Hall tensor's trace, and is negative for electrons. Our Hall coefficients missed their lab check, which was fixed beforehand for equal paths. In 15 nonmagnetic compounds at room temperature, two of them silicides and none an aluminide, the main method's differed from the measured ones by a median 59%, with one sign wrong, and 5 of 14 elements' signs were wrong too. For equal times the compounds' differed by 57%, with no sign wrong. With the phonons' own scattering they differed by 39%, with no sign wrong, in the 14 that gave a value. Most of the measurements are of films or were read off figures, and three doubtful ones were left out. Other studies of three of our worst misses, which we looked for only afterwards, differ from those used by up to tenfold and lie nearer to ours, so these figures may overstate our errors up to twofold."], "members": [{"member": "Ti2N (I4_1/amd)", "note": "In HSE06 the program warned of a possible lower state, with a gap or unpaired spins, though true metals can get that warning too. None was searched for. The mean Hall coefficient's sign depends on the scattering: r²SCAN's for equal paths is the opposite of that for equal times, and so may be wrong. In r²SCAN its bands' parts of the mean Hall coefficient for equal paths nearly cancel, so unequal scattering could change even its sign.", "r²SCAN": 0.524, "PBEsol": 0.463, "LAK": 0.571, "HSE06": -0.447}, {"member": "Mo2N (I4_1/amd)", "note": "In HSE06 the program warned of a possible lower state, with a gap or unpaired spins, though true metals can get that warning too. None was searched for. Its lattice has imaginary harmonic phonons at 295 K in r²SCAN, of up to 13i meV. Whether the real crystal keeps this structure wasn't calculated. In r²SCAN the program warned that its phonons hadn't converged with their meshes.", "r²SCAN": -1.48, "PBEsol": -1.53, "LAK": -1.39, "HSE06": -1.37, "r²SCAN with spin–orbit coupling": -1.57}, {"member": "W2N (I4_1/amd)", "note": "In HSE06 the program warned of a possible lower state, with a gap or unpaired spins, though true metals can get that warning too. None was searched for. Its lattice has imaginary harmonic phonons at 295 K in r²SCAN, of up to 6.3i meV. Whether the real crystal keeps this structure wasn't calculated. In r²SCAN the program warned that its phonons hadn't converged with their meshes.", "r²SCAN": -1.93, "PBEsol": -1.97, "LAK": -1.9, "HSE06": -1.95, "r²SCAN with spin–orbit coupling": -2.13}], "agreement": {"margin": 0.05, "all methods": {"on_each_member's_sign": {"agree": 2, "disagree": 1}, "on_each_pair's_order": {"agree": 3, "disagree": 0}}, "PBEsol against r²SCAN": {"on_each_member's_sign": {"agree": 3, "disagree": 0}, "on_each_pair's_order": {"agree": 3, "disagree": 0}, "mean_difference": -0.0503, "mean_absolute_difference_as_percent_of_the_mean_size": 3.8, "mean_absolute_difference_in_changes_between_members_as_percent_of_their_mean_size": 0.9}, "LAK against r²SCAN": {"on_each_member's_sign": {"agree": 3, "disagree": 0}, "on_each_pair's_order": {"agree": 3, "disagree": 0}, "mean_difference": 0.0557, "mean_absolute_difference_as_percent_of_the_mean_size": 4.2, "mean_absolute_difference_in_changes_between_members_as_percent_of_their_mean_size": 2.4}, "HSE06 against r²SCAN": {"on_each_member's_sign": {"agree": 2, "disagree": 1}, "on_each_pair's_order": {"agree": 3, "disagree": 0}, "mean_difference": -0.294, "mean_absolute_difference_as_percent_of_the_mean_size": 28.0, "mean_absolute_difference_in_changes_between_members_as_percent_of_their_mean_size": 44.1}, "r²SCAN with spin–orbit coupling against r²SCAN": {"on_each_member's_sign": {"agree": 2, "disagree": 0}, "on_each_pair's_order": {"agree": 1, "disagree": 0}, "mean_difference": -0.145, "mean_absolute_difference_as_percent_of_the_mean_size": 8.5, "mean_absolute_difference_in_changes_between_members_as_percent_of_their_mean_size": 24.4}}}, {"quantity": "the mean weak-field Hall coefficient at 295 K, for equal relaxation times, in 1e-10 m³/C", "methods_and_checks": ["Plane-wave PAW DFT, on perfect crystals at zero pressure, some of which may really be disordered, or stable only at another pressure or temperature. The main method is r²SCAN. Every method takes the main one's 0 K lattice. The transport is semiclassical, and the scattering isn't calculated: all states are assumed to have equal times. The mean is a third of the Hall tensor's trace, and is negative for electrons. Our Hall coefficients missed their lab check, which was fixed beforehand for equal paths. In 15 nonmagnetic compounds at room temperature, two of them silicides and none an aluminide, the main method's differed from the measured ones by a median 59%, with one sign wrong, and 5 of 14 elements' signs were wrong too. For equal times the compounds' differed by 57%, with no sign wrong. With the phonons' own scattering they differed by 39%, with no sign wrong, in the 14 that gave a value. Most of the measurements are of films or were read off figures, and three doubtful ones were left out. Other studies of three of our worst misses, which we looked for only afterwards, differ from those used by up to tenfold and lie nearer to ours, so these figures may overstate our errors up to twofold."], "members": [{"member": "Ti2N (I4_1/amd)", "note": "In HSE06 the program warned of a possible lower state, with a gap or unpaired spins, though true metals can get that warning too. None was searched for. The mean Hall coefficient's sign depends on the scattering: r²SCAN's for equal paths is the opposite of that for equal times, and so may be wrong. In r²SCAN its bands' parts of the mean Hall coefficient for equal paths nearly cancel, so unequal scattering could change even its sign.", "r²SCAN": -0.642, "PBEsol": -0.29, "LAK": -0.831, "HSE06": -2.0}, {"member": "Mo2N (I4_1/amd)", "note": "In HSE06 the program warned of a possible lower state, with a gap or unpaired spins, though true metals can get that warning too. None was searched for. Its lattice has imaginary harmonic phonons at 295 K in r²SCAN, of up to 13i meV. Whether the real crystal keeps this structure wasn't calculated. In r²SCAN the program warned that its phonons hadn't converged with their meshes.", "r²SCAN": -1.09, "PBEsol": -1.1, "LAK": -1.07, "HSE06": -1.09, "r²SCAN with spin–orbit coupling": -1.1}, {"member": "W2N (I4_1/amd)", "note": "In HSE06 the program warned of a possible lower state, with a gap or unpaired spins, though true metals can get that warning too. None was searched for. Its lattice has imaginary harmonic phonons at 295 K in r²SCAN, of up to 6.3i meV. Whether the real crystal keeps this structure wasn't calculated. In r²SCAN the program warned that its phonons hadn't converged with their meshes.", "r²SCAN": -1.95, "PBEsol": -1.95, "LAK": -1.98, "HSE06": -1.99, "r²SCAN with spin–orbit coupling": -2.01}], "agreement": {"margin": 0.05, "all methods": {"on_each_member's_sign": {"agree": 3, "disagree": 0}, "on_each_pair's_order": {"agree": 1, "disagree": 1, "too_close_to_tell": 1}}, "PBEsol against r²SCAN": {"on_each_member's_sign": {"agree": 3, "disagree": 0}, "on_each_pair's_order": {"agree": 3, "disagree": 0}, "mean_difference": 0.114, "mean_absolute_difference_as_percent_of_the_mean_size": 9.8, "mean_absolute_difference_in_changes_between_members_as_percent_of_their_mean_size": 27.7}, "LAK against r²SCAN": {"on_each_member's_sign": {"agree": 3, "disagree": 0}, "on_each_pair's_order": {"agree": 3, "disagree": 0}, "mean_difference": -0.0663, "mean_absolute_difference_as_percent_of_the_mean_size": 6.5, "mean_absolute_difference_in_changes_between_members_as_percent_of_their_mean_size": 16.0}, "HSE06 against r²SCAN": {"on_each_member's_sign": {"agree": 3, "disagree": 0}, "on_each_pair's_order": {"agree": 1, "disagree": 1, "too_close_to_tell": 1}, "mean_difference": -0.466, "mean_absolute_difference_as_percent_of_the_mean_size": 38.0, "mean_absolute_difference_in_changes_between_members_as_percent_of_their_mean_size": 103.8}, "r²SCAN with spin–orbit coupling against r²SCAN": {"on_each_member's_sign": {"agree": 2, "disagree": 0}, "on_each_pair's_order": {"agree": 1, "disagree": 0}, "mean_difference": -0.035, "mean_absolute_difference_as_percent_of_the_mean_size": 2.3, "mean_absolute_difference_in_changes_between_members_as_percent_of_their_mean_size": 5.8}}}, {"quantity": "the transverse magnetoresistance at 295 K, in 10 T and for a path of 10 nm, in %", "methods_and_checks": ["Plane-wave PAW DFT, on perfect crystals at zero pressure, some of which may really be disordered, or stable only at another pressure or temperature. The main method is r²SCAN. Every method takes the main one's 0 K lattice. The transport is semiclassical, and the scattering isn't calculated: all states are assumed to have equal paths. It's a mean over three axes at right angles, and has no lab check."], "members": [{"member": "Ti2N (I4_1/amd)", "note": "In HSE06 the program warned of a possible lower state, with a gap or unpaired spins, though true metals can get that warning too. None was searched for.", "r²SCAN": 1.8, "PBEsol": 1.9, "LAK": 1.8, "HSE06": 1.8}, {"member": "Mo2N (I4_1/amd)", "note": "In HSE06 the program warned of a possible lower state, with a gap or unpaired spins, though true metals can get that warning too. None was searched for. Its lattice has imaginary harmonic phonons at 295 K in r²SCAN, of up to 13i meV. Whether the real crystal keeps this structure wasn't calculated. In r²SCAN the program warned that its phonons hadn't converged with their meshes. In PBEsol the program warned that the magnetoresistance hadn't converged for some directions of the field.", "r²SCAN": 1.5, "PBEsol": 1.8, "LAK": 1.4, "HSE06": 1.4, "r²SCAN with spin–orbit coupling": 1.5}, {"member": "W2N (I4_1/amd)", "note": "In HSE06 the program warned of a possible lower state, with a gap or unpaired spins, though true metals can get that warning too. None was searched for. Its lattice has imaginary harmonic phonons at 295 K in r²SCAN, of up to 6.3i meV. Whether the real crystal keeps this structure wasn't calculated. In r²SCAN the program warned that its phonons hadn't converged with their meshes.", "r²SCAN": 1.1, "PBEsol": 1.2, "LAK": 1.0, "HSE06": 0.97, "r²SCAN with spin–orbit coupling": 0.98}], "agreement": {"margin": 0.01, "all methods": {"on_each_member's_sign": {"agree": 3, "disagree": 0}, "on_each_pair's_order": {"agree": 3, "disagree": 0}}, "PBEsol against r²SCAN": {"on_each_member's_sign": {"agree": 3, "disagree": 0}, "on_each_pair's_order": {"agree": 3, "disagree": 0}, "mean_difference": 0.167, "mean_absolute_difference_as_percent_of_the_mean_size": 11.4, "mean_absolute_difference_in_changes_between_members_as_percent_of_their_mean_size": 28.6}, "LAK against r²SCAN": {"on_each_member's_sign": {"agree": 3, "disagree": 0}, "on_each_pair's_order": {"agree": 3, "disagree": 0}, "mean_difference": -0.0667, "mean_absolute_difference_as_percent_of_the_mean_size": 4.5, "mean_absolute_difference_in_changes_between_members_as_percent_of_their_mean_size": 14.3}, "HSE06 against r²SCAN": {"on_each_member's_sign": {"agree": 3, "disagree": 0}, "on_each_pair's_order": {"agree": 3, "disagree": 0}, "mean_difference": -0.0767, "mean_absolute_difference_as_percent_of_the_mean_size": 5.2, "mean_absolute_difference_in_changes_between_members_as_percent_of_their_mean_size": 18.6}, "r²SCAN with spin–orbit coupling against r²SCAN": {"on_each_member's_sign": {"agree": 2, "disagree": 0}, "on_each_pair's_order": {"agree": 1, "disagree": 0}, "mean_difference": -0.06, "mean_absolute_difference_as_percent_of_the_mean_size": 4.6, "mean_absolute_difference_in_changes_between_members_as_percent_of_their_mean_size": 30.0}}}]}